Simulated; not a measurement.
{"formula": "Cu3AsTe4", "space_group": "Pmn2_1", "property": "orbital make-up of the electronic states", "method": {"name": "r²SCAN+rVV10, with Löwdin's projections of the states", "program": "our DFT code", "known_error": "In our tests on 61 crystals, our DFT code and VASP agreed within 0.05 eV on a centre and 1 point on a share nine times in ten, but another choice of orbitals often changes a share by 10 to 60% of itself, and typically moves a centre by 0.1 eV, or by 0.3 for an early metal's d and 0.7 for a metal's p."}, "notes": ["Our DFT code projects the states on free atoms' orbitals, made orthogonal by Löwdin's method, and our own script averages over energy, so counts and shares are approximate.", "A shell's centre is the mean energy of the middle 80% of its filled states, over all its element's atoms, and its marks are the means around their 10% and 90% points. Its count includes its share of the bonds, so a formally empty shell has one too.", "Energies are from the Fermi level, and states are counted down to −12 eV, or −17 for As 4s, As 4p, Te 5s and Te 5p. A shell may have gaps between its marks, so its centre is a mean and needn't be a level. Weight in a distant band can pull a mark far out, and the centre too.", "Densities of states are of both spins, and are converged to about 5%, except beside narrow peaks and in dips. Those at the Fermi level are averaged over about 0.1 eV, so beside a steep edge they take in its tail.", "The rest of the states lies in shells that aren't named, such as most elements' outer s, or in no orbital, as between the atoms. Most metals' empty p shells aren't projected on, so their neighbours' counts and shares take in part of that weight.", "These states are calculated without spin–orbit coupling, which would split Te 5p."], "values": {"filled_shells": {"Cu 3d": {"electrons_per_atom": 9.8, "centre_eV": -2.79, "lower_mark_eV": -3.9, "upper_mark_eV": -1.6}, "As 4s": {"electrons_per_atom": 1.8, "centre_eV": -12.01, "lower_mark_eV": -13.9, "upper_mark_eV": -6.4}, "As 4p": {"electrons_per_atom": 3.1, "centre_eV": -4.67, "lower_mark_eV": -9.9, "upper_mark_eV": -1.7}, "Te 5s": {"electrons_per_atom": 1.8, "centre_eV": -11.73, "lower_mark_eV": -13.2, "upper_mark_eV": -7.2}, "Te 5p": {"electrons_per_atom": 4.4, "centre_eV": -3.41, "lower_mark_eV": -5.6, "upper_mark_eV": -0.8}}, "states_at_the_fermi_level_per_eV_per_atom": 0.39, "mean_states_per_eV_per_atom_in_ranges_from_the_fermi_level": {"−1.5 to 0 eV": 0.63, "−0.3 to 0 eV": 0.32, "0 to 0.3 eV": 0.44, "0 to 1.5 eV": 0.19}, "shares_at_the_fermi_level_percent": {"Te 5p": 65, "Cu 3d": 20, "As 4s": 7, "As 4p": 3, "Te 5s": 1, "the rest": 4}, "states_at_the_fermi_level_per_eV_per_atom_of_its_element": {"Cu 3d": 0.21, "As 4s": 0.21, "As 4p": 0.085, "Te 5s": 0.011, "Te 5p": 0.51}}, "structure": {"cell": {"a": 8.369, "b": 7.188, "c": 6.92}, "sites": [["Cu", "2a", 0, 0.1645, 0], ["Cu", "4b", 0.249, 0.3284, 0.4985], ["As", "2a", 0, 0.8313, 0.5001], ["Te", "2a", 0, 0.1773, 0.6336], ["Te", "2a", 0, 0.8301, 0.1123], ["Te", "4b", 0.2387, 0.3431, 0.1332]], "relaxed_in": "r²SCAN+rVV10", "starting_structure": "a calculated one from the Alexandria database"}, "ground_state": {"method": "r²SCAN+rVV10", "program": "our DFT code", "energy_above_hull_meV_per_atom": 24, "magnetic_order": "none"}, "notes_on_the_results": {"notes": ["Within 1.5 eV of the Fermi level the density of states, per eV and atom and averaged over about 0.1 eV, is highest (0.99) at −1.35 eV. Unaveraged, it is under 0.002, as in a gap or a very light band, from about +0.72 to +1.22 eV.", "The remaining notes are on the crystal's structure and ground state.", "Another structure of this formula, one built by analogy with a form of Cu₃AsSe₄, in space group I-42m, lies 11 meV per atom below the crystal."]}, "run_times": {"this_property": ["Our DFT code, r²SCAN+rVV10 single point with density of states (16 atoms, 5×5×5 k-mesh, 720-point k-mesh for the density of states): 2.9 min on 16 vCPUs (AMD EPYC)."]}}